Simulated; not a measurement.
{"formula": "C6H5AgN2S", "space_group": "P2_12_12_1", "property": "one free layer's structure and bands, and the energy to peel it off the crystal", "method": {"name": "r²SCAN+rVV10, with HSE06 for the gap that is marked so", "program": "dft", "known_error": "In our tests its exfoliation energies lay within the wide scatter of measurements for three crystals and 35% under the one measurement for a fourth, the gaps of 11 monolayers were on average a fifth narrower than tunnelling spectra give on a substrate (which itself narrows them), and the ionisation energies of three dichalcogenides were within 0.15 eV of the usual values on a substrate, so that with the narrow gaps their affinities came out 0.4 to 0.6 eV too large, while wide-gap BN's ionisation energy was 1.5 eV too small. Those tests were all without HSE06."}, "notes": ["The layer's values leave out spin–orbit coupling.", "The shortest contact between the crystal's layers is H–H.", "The layer was relaxed with about 14 Å of vacuum between its images, keeping its symmetry, and wasn't tested for distortions or unstable vibrations. Its cell is converged to about 0.3% by its stress, with any steps made between relaxations in fixed cells.", "The space group and the ground state are the bulk crystal's, as are the sizes of the errors in the later notes, though their warnings about the method hold for the layer too.", "The remaining notes are on the crystal's structure and ground state.", "r²SCAN+rVV10 puts Cu's and Ag's filled d levels too high, so such a compound's gap is typically 0.6 to 1.1 eV too narrow, and can close."], "caution": "Some of these results are doubtful; see the notes after them.", "values": {"exfoliation_energy_meV_per_Å2": null, "exfoliation_energy_without_relaxing_the_layer_meV_per_Å2": 19.7, "layer_band_gap_eV": null, "layer_spacing_in_the_crystal_Å": 8.75, "shortest_contact_between_layers_Å": 2.42}, "structure": {"free_layer": {"layer_group_in_its_standard_setting": "p2_111", "cell": {"a": 3.819, "b": 10.671, "gamma": 90.0}, "columns": ["element", "x", "y", "height_Å"], "atoms": [["Ag", 0.2199, 0.5049, -0.038], ["Ag", 0.7801, 0.0049, 0.038], ["C", 0.7226, 0.2835, -4.136], ["C", 0.706, 0.4127, -3.98], ["C", 0.8804, 0.2122, -3.144], ["C", 0.8465, 0.4657, -2.834], ["C", 0.0183, 0.2732, -2.037], ["C", 0.2789, 0.7969, -1.262], ["C", 0.7211, 0.2969, 1.262], ["C", 0.9817, 0.7732, 2.037], ["C", 0.1535, 0.9657, 2.834], ["C", 0.1196, 0.7122, 3.144], ["C", 0.294, 0.9127, 3.98], ["C", 0.2774, 0.7835, 4.136], ["N", 0.0017, 0.3975, -1.879], ["N", 0.2364, 0.6907, -1.018], ["N", 0.7636, 0.1907, 1.018], ["N", 0.9983, 0.8975, 1.879], ["H", 0.6114, 0.2388, -5.012], ["H", 0.5823, 0.4719, -4.722], ["H", 0.8975, 0.1111, -3.212], ["H", 0.8363, 0.566, -2.656], ["H", 0.147, 0.2214, -1.243], ["H", 0.853, 0.7214, 1.243], ["H", 0.1637, 0.066, 2.656], ["H", 0.1025, 0.6111, 3.212], ["H", 0.4177, 0.9719, 4.722], ["H", 0.3886, 0.7388, 5.012], ["S", 0.3309, 0.9461, -1.632], ["S", 0.6691, 0.4461, 1.632]], "relaxed_in": "r²SCAN+rVV10"}, "bulk_crystal": {"cell": {"a": 3.853, "b": 10.868, "c": 17.495}, "sites": [["Ag", "4a", 0.1868, 0.22, 0.2719], ["C", "4a", 0.1061, 0.9101, 0.4469], ["C", "4a", 0.1018, 0.9796, 0.3803], ["C", "4a", 0.1126, 0.9215, 0.0091], ["C", "4a", 0.1274, 0.8584, 0.9403], ["C", "4a", 0.212, 0.4825, 0.8127], ["C", "4a", 0.2511, 0.9603, 0.5124], ["N", "4a", 0.2148, 0.5901, 0.8094], ["N", "4a", 0.2315, 0.0939, 0.3769], ["H", "4a", -0.0041, 0.8183, 0.4467], ["H", "4a", -0.0106, 0.9438, 0.3279], ["H", "4a", -0.0038, 0.8796, 0.0591], ["H", "4a", 0.0231, 0.766, 0.9349], ["H", "4a", 0.2575, 0.9087, 0.5654], ["S", "4a", 0.2066, 0.3316, 0.8208]], "relaxed_in": "r²SCAN+rVV10", "starting_structure": "a measured one from the Crystallography Open Database"}}, "ground_state": {"method": "r²SCAN+rVV10", "program": "dft", "energy_above_hull_meV_per_atom": 253, "magnetic_order": "none"}, "notes_on_the_results": {"notes": ["As the free layer relaxes it breaks or forms bonds (C–C goes from 1.39 to 4.12 Å), so it's no longer the crystal's layer. So the relaxed layer's figures are unreliable, and none is given as a value. Its structure is given as its runs left it.", "The layer changes its shape when it's freed, with atoms moving by up to 1.9 Å.", "Where the edges lie is less sure than the gap, since other valleys may come close.", "In HSE06, by the DFT code, at the same positions and without spin–orbit coupling, the layer's gap is 3.31 eV, direct or nearly so. The crystal's gap in HSE06 is 3.47 eV."]}, "run_times": {"this_property": ["r²SCAN+rVV10 single point, 8 runs: from 10 s (30 atoms, 18 k-points, cell with vacuum) to 43 s (60 atoms, 36 k-points) on 16 vCPUs (AMD EPYC), summing to 3.3 min.", "r²SCAN+rVV10 relaxation in a fixed cell, 9 runs: from 18 s (30 atoms, 18 k-points, cell with vacuum, 5 steps) to 61 s (30 atoms, 18 k-points, cell with vacuum, 21 steps) on 16 vCPUs (AMD EPYC), summing to 5.2 min.", "r²SCAN+rVV10 single point with band energies, 2 runs (30 atoms, 18 k-points, cell with vacuum): 15 s (bands at 10 k-points) and 33 s (bands at 44 k-points) on 16 vCPUs (AMD EPYC).", "HSE06 single point with band energies, 2 runs: 30 s (30 atoms, 10 k-points, bands at 3 k-points, cell with vacuum) and 41 s (60 atoms, 12 k-points, bands at 1 k-point) on 32 vCPUs (AMD EPYC).", "Together these used 3.1 vCPU-hours."]}}